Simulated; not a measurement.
{"formula": "Sr2MoO4", "space_group": "I4/mmm", "property": "electron–phonon coupling and superconductivity", "method": {"name": "An attempt at harmonic phonons and their coupling to the electrons by linear response in r²SCAN, without spin–orbit coupling, and then at the isotropic Eliashberg equations, with an assumed μ* of 0.13, the conventional value (arXiv:cond-mat/9604124), which we take at the phonons' root mean square energy", "program": "dft", "known_error": "In our tests on 39 superconductors it gave 0.3 to 5.5 times the measured transition temperature, and typically 1.3 times, on 20 its λ was typically 1.5 times the value inferred from experiment, and a few metals that hardly superconduct, or don't, got transitions of up to 12 K."}, "notes": ["The remaining notes are on the crystal's structure and ground state.", "Without a U, r²SCAN can turn an insulating oxide or halide with moments into a metal.", "r²SCAN can give a metal moments that are too large, or that the real one lacks, and can choose the wrong order."], "caution": "Some of these results are doubtful; see the notes after them.", "values": {"electron_phonon_coupling_lambda": null, "superconducting_temperature_K": null}, "structure": {"cell": {"a": 3.934, "c": 12.818}, "sites": [["Sr", "4e", 0, 0, 0.352], ["Mo", "2a", 0, 0, 0], ["O", "4c", 0, 0.5, 0], ["O", "4e", 0, 0, 0.1629]], "relaxed_in": "r²SCAN", "starting_structure": "a calculated one from the Materials Project"}, "measured": ["The measured Sommerfeld coefficient is 12 mJ/K² per mole of formula units, below 10 K, by heat-pulse calorimetry, on a polycrystal (Ikeda et al., arXiv:cond-mat/0009470, 2000).", "A measured coefficient includes the enhancement of the electrons' mass by phonons and by spin fluctuations."], "ground_state": {"method": "r²SCAN", "program": "dft", "energy_above_hull_meV_per_atom": 0, "magnetic_order": "antiferromagnetic"}, "notes_on_the_results": {"notes": ["No value is given. The ground state has moments, which a run in PBEsol didn't keep, and this calculation is of the crystal without them.", "The run's numbers follow all the same. They may be far off.", "The DFT code relaxed the crystal again in r²SCAN, where its volume is 1.2% smaller. Linear response gave its harmonic phonons and their coupling to the electrons, on a mesh that stands for a supercell 11 Å wide. The electrons' smearing of 0.4 eV, with which the phonons were calculated, can hide a weak charge-density wave. For the sums over the Fermi surface, the phonons and their coupling were interpolated onto a much denser mesh.", "Coupling: λ = 0.22, with 0.31 states per eV per atom at r²SCAN's Fermi level. The phonons that couple have a logarithmic mean of 33.7 meV and a root mean square of 46.3 meV, so λ⟨ω²⟩ = 483 meV². That product goes inversely as the mass of the atoms that move, so it weighs light atoms most, and compares the strength of scattering only between crystals of like masses. The highest phonon is 95.7 meV.", "Phonons under 38.1 meV give half of λ. By wavevector, the 29% of the zone that couples most strongly gives half. The three lowest of the 21 branches give 10%. By the atoms that move, Sr gives 0.05, Mo gives 0.05 and O gives 0.13.", "Transition: the isotropic Eliashberg equations give none down to 0.1 K with an assumed repulsion of μ* = 0.13, or even 0.10.", "The coupling makes the electrons 1 + λ = 1.22 times as heavy, and with that their heat capacity over the temperature is γ = 6.36 mJ/(mol K²) per formula unit. The bands alone give a plasma energy of E = 3.9 eV and a Fermi speed of v = 0.51 × 10⁶ m/s, in the mean over directions. With no isotropic transition, no gap, penetration depth or coherence length is given.", "With an eighth of the points on the mesh for the Fermi surface, λ comes out 1% lower. The full mesh's density of states is within 3% of the converged one. The phonons' own mesh wasn't refined. At q = (0.5, 0, 0.5) in the reciprocal axes of the cell that is given, where a distortion would double the primitive cell, the phonons are merely interpolated, so an instability there could be missed.", "The remaining notes are on the crystal's structure and ground state.", "In its magnetic order, a distortion strains the crystal by up to 1.1%, which is averaged out in the structure that is given."]}, "run_times": {"this_property": ["r²SCAN single point, 2 runs (7 atoms): 4 s (100 k-points) and 8 s (972 k-points) on 4 vCPUs (AMD EPYC).", "r²SCAN relaxation (7 atoms, 400 k-points, 6 steps): 7 s on 4 vCPUs (AMD EPYC).", "r²SCAN DFPT electron–phonon coupling with its ground state, Boltzmann resistivity and Eliashberg equations (7 atoms, 432 k-points, 16-point q-mesh, 8,192-point fine k- and q-mesh): 38 min on 60 vCPUs (Intel Xeon).", "Together these used 38 vCPU-hours."]}}